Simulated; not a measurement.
{"formula": "Rb4MgF6", "space_group": "R-3c", "property": "lattice thermal conductivity", "of": {"temperature_K": 300}, "method": {"name": "the phonons' Boltzmann equation with three-phonon, four-phonon and isotope scattering, and wave-like tunnelling between branches, on forces from r²SCAN", "program": "The DFT code, phono3py 4.13 and FourPhonon 1.3, with our own scripts for the force constants", "known_error": "In our test of r²SCAN near 300 K on 7 crystals with such strongly damped phonons, it was typically a factor of 1.4 from the measured value, and mostly too low."}, "notes": ["The crystal is taken as perfectly ordered, and any mixing of its elements on one kind of site, as in a solid solution, would usually lower the conductivity, and greatly if their masses differ widely.", "The conductivity is a mean over directions, for the perfect lattice as it is at 0 K, whether or not that survives to this temperature.", "The force constants were fitted to the forces in 64 randomly displaced supercells, with Born charges found by perturbation theory with r²SCAN.", "The strongest bonds set the cubic forces' share, which says little of a loosely held atom.", "The carriers' medians are weighted by the heat that each mode carries, and that of the free path needn't be the product of the other two. These medians follow whichever modes still carry the heat, so more scattering can raise them.", "Branches are counted from the lowest at each wavevector.", "The phonons' mesh has 375 wavevectors, and a listed mode's share of the heat is that of all its equivalent wavevectors together. The modes nearest Γ also stand for the longer waves that the mesh misses, so their shares, and those of the lowest frequencies, depend on the mesh.", "Tunnelling between branches is in the conductivity, and is left out of the shares of the heat and of the medians.", "An element's sites are numbered in the order in which the structure lists them.", "Wavevectors q are in the reciprocal axes of the conventional cell.", "The remaining notes are on the crystal's structure and ground state.", "The gap of a halide in r²SCAN is typically 25 to 35% too narrow, by our tests."], "caution": "Some of these results are doubtful; see the notes after them.", "values": {"conductivity_W_per_m_K": 0.96, "conductivity_by_axis_W_per_m_K": {"a": 0.87, "b": 0.87, "c": 1.1}, "isotopically_pure_conductivity_W_per_m_K": 0.97, "conductivity_in_100_nm_grains_W_per_m_K": 0.83, "conductivity_by_axis_within_one_100_nm_grain_W_per_m_K": {"a": 0.74, "b": 0.74, "c": 1.0}, "frequency_below_which_heat_is_carried_in_100_nm_grains_cm-1": {"50%": 45, "90%": 177}, "percent_of_heat_by_the_lowest_three_branches_in_100_nm_grains": 52, "lattice_thermal_diffusivity_mm2_per_s": 0.48, "isochoric_heat_capacity_MJ_per_m3_K": 2.02, "heat_carriers": {"median_free_path_nm": 11, "median_speed_km_per_s": 1.9, "median_lifetime_ps": 4.4, "percent_of_heat_capacity_that_carries_half_the_heat": 0.66}, "frequency_below_which_heat_is_carried_cm-1": {"50%": 33, "90%": 161}, "percent_of_heat_by_frequency_cm-1": {"0 to 50": 65, "50 to 100": 17, "100 to 150": 7, "150 to 200": 5, "200 to 250": 1, "250 to 300": 2, "over 300": 3}, "percent_of_heat_by_branch": {"1": 20, "2": 21, "3": 19, "4": 2, "5": 9, "6": 1, "7 to 66": 28}, "modes_that_carry_the_most_heat": [{"branch": 3, "at": "q = (1/5, 0, 0)", "equivalent_wavevectors": 6, "frequency_cm-1": 26, "speed_km_per_s": 3.4, "lifetime_ps": 16, "percent_of_heat": 8.3}, {"branch": 1, "at": "q = (1/5, 0, 0)", "equivalent_wavevectors": 6, "frequency_cm-1": 14, "speed_km_per_s": 1.9, "lifetime_ps": 32, "percent_of_heat": 5.4}, {"branch": 2, "at": "q = (0, 1/5, 1/5)", "equivalent_wavevectors": 6, "frequency_cm-1": 21, "speed_km_per_s": 2.2, "lifetime_ps": 24, "percent_of_heat": 4.0}, {"branch": 2, "at": "q = (1/5, 0, 1/5)", "equivalent_wavevectors": 6, "frequency_cm-1": 21, "speed_km_per_s": 2.2, "lifetime_ps": 19, "percent_of_heat": 3.4}, {"branch": 3, "at": "q = (0, 0, 1/5)", "equivalent_wavevectors": 2, "frequency_cm-1": 22, "speed_km_per_s": 4.3, "lifetime_ps": 19, "percent_of_heat": 3.4}, {"branch": 2, "at": "q = (1/5, 0, 0)", "equivalent_wavevectors": 6, "frequency_cm-1": 15, "speed_km_per_s": 2.0, "lifetime_ps": 16, "percent_of_heat": 2.9}, {"branch": 1, "at": "q = (0, 1/5, 1/5)", "equivalent_wavevectors": 6, "frequency_cm-1": 17, "speed_km_per_s": 1.9, "lifetime_ps": 22, "percent_of_heat": 2.7}, {"branch": 3, "at": "q = (1/5, 0, 1/5)", "equivalent_wavevectors": 6, "frequency_cm-1": 32, "speed_km_per_s": 3.4, "lifetime_ps": 6.0, "percent_of_heat": 2.5}], "heat_capacity_weighted_anharmonic_linewidth_percent_of_frequency": 5.9, "cubic_forces_at_classical_thermal_displacements_percent_of_harmonic": 25, "four_phonon_percent_of_heat_carrying_phonons_scattering": 14, "tunnelling_percent_of_conductivity": 26}, "structure": {"cell": {"a": 10.404, "c": 13.243}, "sites": [["Rb", "6a", 0, 0, 0.25], ["Rb", "18e", 0.3623, 0, 0.25], ["Mg", "6b", 0, 0, 0], ["F", "36f", 0.0187, 0.1674, 0.4114]], "relaxed_in": "r²SCAN", "starting_structure": "a calculated one from the Alexandria database"}, "ground_state": {"method": "r²SCAN", "program": "dft", "energy_above_hull_meV_per_atom": 27, "magnetic_order": "none"}, "notes_on_the_results": {"notes": ["The conductivity would be 13% higher without four-phonon scattering, and unchanged in the relaxation-time approximation.", "Our own correction for the longest sound waves, which phono3py's mesh samples poorly, gives 11% of the conductivity.", "The grains' walls are taken to scatter every phonon. The conductivity in grains includes 0.25 W/(m K) of tunnelling, which was calculated again with the walls' scattering added to the modes' widths. The values by axis within one grain include tunnelling.", "Tunnelling isn't calculated again for the mean values without four-phonon scattering and with one isotope of each element, but is held at 0.25 W/(m K).", "By the fitted force constants, the lowest optical mode at Γ is 40 cm⁻¹, with 88% of its kinetic energy on Rb (62% on Rb1 and 26% on Rb2) and 12% on F; and the lowest mode of the waves that double the cell, at q = (0, 1/2, 1), is 35 cm⁻¹, with 90% of its kinetic energy on Rb (49% on Rb1 and 41% on Rb2) and 10% on F. Under 40 cm⁻¹ the fit can be off by tens of cm⁻¹, and can hide a weak instability. A mode can be low because its atoms are heavy, so these shares needn't show which atom is held most loosely.", "At 300 K its phonons are strongly damped. Heat then also shifts their frequencies, which is left out, and can change the value by a third or more.", "A separate calculation of its harmonic spectrum, by frozen waves, found no imaginary mode at its own wavevectors."]}, "run_times": {"this_property": ["Drawing of randomly displaced supercells: 2 s on 4 vCPUs (AMD EPYC).", "r²SCAN single point, 68 runs: from 4 s (66 atoms, 4 k-points) to 57 s (110 atoms, 4 k-points) on 16 vCPUs, summing to 19 min.", "r²SCAN DFPT permittivity and Born charges with their ground state (22 atoms, 3×3×3 k-mesh, further k-points of its own for the field's response): 8 s on 16 vCPUs (AMD EPYC).", "phono3py and FourPhonon, phonon Boltzmann transport with three-phonon scattering and randomly sampled four-phonon processes, after a fit of force constants to given forces (22 atoms, 375 three-phonon q-points): 5.4 min on 16 vCPUs (AMD EPYC).", "Together these used 6.5 vCPU-hours."]}}